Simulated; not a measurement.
{"formula": "Ca3Pd5In6", "space_group": "Pmmn", "property": "electric field gradients and quadrupole couplings", "method": {"name": "r²SCAN", "program": "our DFT code", "known_error": "In our tests on 74 crystals, 83 quadrupole couplings of various elements lay typically 10% from the measured ones, and within 25% four times in five, though small ones can be far off."}, "notes": ["The gradients are for atoms at rest. Vzz is the tensor's principal value of largest size. A coupling is the size of eQVzz/h, for the isotope's tabulated quadrupole moment Q (Stone, IAEA, INDC(NDS)-0833, 2021). A site's number counts its element's sites in the structure's order.", "Spin–orbit coupling is left out, which can move the gradients at and beside In. In our tests it moved some heavy elements' by next to nothing, and Bi's in Bi₂Se₃ by over half."], "caution": "Some of these results are doubtful; see the notes after them.", "structure": {"origin_choice": 2, "cell": {"a": 4.512, "b": 13.601, "c": 9.802}, "sites": [["Ca", "2a", 0.25, 0.25, 0.2249], ["Ca", "4e", 0.25, 0.5489, 0.2518], ["Pd", "2a", 0.25, 0.25, 0.7069], ["Pd", "4e", 0.25, 0.1365, 0.9513], ["Pd", "4e", 0.25, 0.5907, 0.6395], ["In", "2b", 0.25, 0.75, 0.1002], ["In", "2b", 0.25, 0.75, 0.4651], ["In", "4e", 0.25, 0.0954, 0.5164], ["In", "4e", 0.25, 0.5683, 0.9153]], "relaxed_in": "r²SCAN", "starting_structure": "a calculated one from the Alexandria database"}, "values": {"sites": {"Ca1": {"Vzz_1e21_V_per_m2": -1.16, "asymmetry": 0.83, "isotope": "43Ca", "quadrupole_coupling_size_MHz": 1.14, "highest_NQR_line_MHz": 0.227}, "Ca2": {"Vzz_1e21_V_per_m2": 2.37, "asymmetry": 0.2, "isotope": "43Ca", "quadrupole_coupling_size_MHz": 2.34, "highest_NQR_line_MHz": 0.498}, "Pd1": {"Vzz_1e21_V_per_m2": -3.01, "asymmetry": 0.61, "isotope": "105Pd", "quadrupole_coupling_size_MHz": 48.1, "highest_NQR_line_MHz": 13.6}, "Pd2": {"Vzz_1e21_V_per_m2": 7.41, "asymmetry": 0.2, "isotope": "105Pd", "quadrupole_coupling_size_MHz": 118, "highest_NQR_line_MHz": 35.2}, "Pd3": {"Vzz_1e21_V_per_m2": -3.93, "asymmetry": 0.47, "isotope": "105Pd", "quadrupole_coupling_size_MHz": 62.7, "highest_NQR_line_MHz": 18.1}, "In1": {"Vzz_1e21_V_per_m2": 13.2, "asymmetry": 0.82, "Vzz_axis": "along c", "isotope": "115In", "quadrupole_coupling_size_MHz": 246, "highest_NQR_line_MHz": 38.6}, "In2": {"Vzz_1e21_V_per_m2": 1.59, "asymmetry": 0.79, "Vzz_axis": "along a", "isotope": "115In", "quadrupole_coupling_size_MHz": 29.7, "highest_NQR_line_MHz": 4.69}, "In3": {"Vzz_1e21_V_per_m2": 5.17, "asymmetry": 0.56, "Vzz_axis": "at 85° to its shortest bond (to Pd)", "isotope": "115In", "quadrupole_coupling_size_MHz": 96.5, "highest_NQR_line_MHz": 15.7}, "In4": {"Vzz_1e21_V_per_m2": -5.78, "asymmetry": 0.59, "Vzz_axis": "at 26° to its shortest bond (to Pd)", "isotope": "115In", "quadrupole_coupling_size_MHz": 108, "highest_NQR_line_MHz": 17.5}}}, "ground_state": {"method": "r²SCAN", "program": "our DFT code", "energy_above_hull_meV_per_atom": 24, "magnetic_order": "none"}, "notes_on_the_results": {"notes": ["At In2, a coarser mesh of k-points changes the gradient by 14%.", "At In3, a coarser mesh of k-points changes the gradient by 9%.", "At In4, a coarser mesh of k-points changes the gradient by 6%.", "By Löwdin's projections, In1's p orbital along the axis of Vzz holds 0.67 electrons, and the two across it 0.81 each on average; In3's p orbital along the axis of Vzz holds 0.67 electrons, and the two across it 0.76 each on average; In4's p orbital along the axis of Vzz holds 0.81 electrons, and the two across it 0.73 each on average. These counts move charge from anions to cations, so they compare only between sites with like neighbours, and to about 0.03 electron. In our tests an imbalance of under 0.2 electron followed the gradient poorly.", "The gradient at Pd1, Pd2 and Pd3 is what is left of large parts that cancel. In our repeats of gradients over 0.3 × 10²¹ V/m² that passed our other checks, our DFT code's and VASP's sizes differed by over a quarter at 3 of 36 sites of Pd and 12 of 55 of Pt.", "At Ca1, Ca2, Pd1, Pd2 and Pd3, a coarser mesh of k-points may change the gradient by up to a quarter, or by 0.04 × 10²¹ V/m² where it is small.", "Where the asymmetry is near 1, Vzz's sign and axis say little."]}, "run_times": {"this_property": ["Our DFT code, r²SCAN single point with electric field gradients, 2 runs (28 atoms): 29 s (162 k-points) and 47 s (84 k-points) on 16 vCPUs (Intel Xeon).", "Our DFT code, r²SCAN single point (28 atoms, 144 k-points): 64 s on 16 vCPUs (Intel Xeon).", "Together these used 37 vCPU-minutes."]}}